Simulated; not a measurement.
{"formula": "La3Al5O12", "space_group": "Ia-3d", "property": "band gap under pressure", "method": {"name": "r²SCAN, from cells of slightly less and more volume with the shape and atoms relaxed, at 0 K", "program": "dft", "known_error": "In our tests of r²SCAN on nine mostly stiff crystals without moments, the gap's dE/d ln V was on average 1.0 eV from the measured one and its dE/dP 7 meV per GPa, though a soft crystal's error per GPa can be many times that."}, "notes": ["The remaining notes are on the crystal's structure and ground state.", "The gap in r²SCAN is typically 20 to 30% too narrow, by our tests."], "caution": "Some of these results are doubtful; see the notes after them.", "values": {"gap_slope_with_pressure_meV_per_GPa": -1.2, "gap_slope_with_log_volume_eV": 0.21, "least_direct_gap_slope_with_log_volume_eV": 0.21, "hydrostatic_bulk_modulus_GPa": 172}, "structure": {"cell": {"a": 12.4}, "sites": [["La", "24c", 0.125, 0, 0.25], ["Al", "16a", 0, 0, 0], ["Al", "24d", 0.375, 0, 0.25], ["O", "96h", 0.0343, 0.0447, 0.6471]], "relaxed_in": "r²SCAN", "starting_structure": "a calculated one from the Materials Project"}, "ground_state": {"method": "r²SCAN", "program": "dft", "energy_above_hull_meV_per_atom": 70, "band_gap_eV": 4.12, "magnetic_order": "none"}, "notes_on_the_results": {"notes": ["With 2% less and more volume (steps of 0.02 in ln V), and the shape and atoms relaxed, the pressure changes by +3.60 and −3.29 GPa, which is a bulk modulus of 172 GPa.", "The r²SCAN gap changes by −7 meV when squeezed and by +2 meV when stretched, so dE/d ln V is 0.21 eV and dE/dP is −1.2 meV per GPa. The two sides differ, so that slope is rough.", "The gap stays direct, so the least direct gap has nearly the same slope.", "A slope of under 1 eV in the volume is within the method's error, so even its sign is unsure."]}, "run_times": {"this_property": ["r²SCAN relaxation in a fixed cell, 3 runs (80 atoms, 4×4×4 k-mesh): from 44 s (2 steps) to 63 s (3 steps) on 16 vCPUs (AMD EPYC), summing to 2.5 min.", "r²SCAN single point with band energies, 4 runs (80 atoms, 3×3×3 k-mesh, bands at 16 k-points): 29 to 39 s each on 16 vCPUs (AMD EPYC), summing to 2.2 min.", "Together these used 76 vCPU-minutes."]}}